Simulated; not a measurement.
{"formula": "C26H18N4", "space_group": "P-1", "property": "relaxed structure and formation energy", "method": {"name": "r²SCAN+rVV10", "program": "dft", "known_error": "On molecular and organic crystals with hydrogen in our tests, none with a Hubbard U, it put 14 formation energies 0.1 eV per atom below their measured enthalpies, and made volumes 5% too small, on average. Its competing phases and elements may have used any of our builds. Put on one zero, their energies agreed within 0.13 meV per atom in nine of ten, but about one magnetic run in fifty ended in another state."}, "notes": ["The hull is built from a list of measured and predicted phases of these elements, in the same method. Most of those were relaxed by a learned potential and then loosely by DFT, which in a few left the potential's cell as it was.", "The formation energy leaves out zero-point energy, which matters with so much hydrogen.", "The cohesive energy is relative to free atoms, and not to free molecules.", "An organic compound can lie far above the hull and still keep, since its bonds change only over high barriers.", "The groups are judged by their atoms' distances, and leave out bonds to metals.", "A label such as C1 counts that element's sites, in the structure's order.", "The formation energy is relative to graphite, H₂ molecules and N₂ molecules.", "Our list of phases has no other structure of this formula, so none was compared."], "caution": "Some of these results are doubtful; see the notes after them.", "structure": {"cell": {"a": 7.038, "b": 7.925, "c": 8.619, "alpha": 74.32, "beta": 86.18, "gamma": 91.18}, "sites": [["C", "2i", -0.0035, 0.4507, 0.1704], ["C", "2i", 0.0527, 0.3294, 0.0946], ["C", "2i", 0.0571, 0.3778, 0.9183], ["C", "2i", 0.1149, 0.2834, 0.6908], ["C", "2i", 0.1092, 0.1513, 0.1831], ["C", "2i", 0.3611, 0.8746, 0.8813], ["C", "2i", 0.38, 0.8852, 0.7173], ["C", "2i", 0.3864, 0.7049, 0.166], ["C", "2i", 0.4077, 0.7221, 0.9963], ["C", "2i", 0.43, 0.5545, 0.2754], ["C", "2i", 0.4476, 0.7455, 0.6643], ["C", "2i", 0.4759, 0.5779, 0.9429], ["C", "2i", 0.4974, 0.5907, 0.7747], ["H", "2i", 0.0066, 0.5792, 0.6989], ["H", "2i", 0.0278, 0.0508, 0.1477], ["H", "2i", 0.0876, 0.132, 0.3131], ["H", "2i", 0.2594, 0.1341, 0.152], ["H", "2i", 0.308, 0.9844, 0.9216], ["H", "2i", 0.3394, 1.003, 0.6303], ["H", "2i", 0.3311, 0.8142, 0.2062], ["H", "2i", 0.4058, 0.5407, 0.4037], ["H", "2i", 0.4644, 0.7553, 0.5361], ["N", "2i", 0.1107, 0.2569, 0.8478], ["N", "2i", 0.1231, 0.2854, 0.5545]], "relaxed_in": "r²SCAN+rVV10", "before_relaxation": {"source": "a measured one from the Crystallography Open Database", "space_group": "P-1", "cell": {"a": 7.301, "b": 8.087, "c": 8.773, "alpha": 72.53, "beta": 87.38, "gamma": 89.74}, "sites": [["C", "2i", 0.0008, 0.4516, 0.1686], ["C", "2i", 0.0547, 0.3308, 0.0993], ["C", "2i", 0.0556, 0.3767, 0.9247], ["C", "2i", 0.1119, 0.2877, 0.7026], ["C", "2i", 0.1138, 0.1538, 0.1939], ["C", "2i", 0.3605, 0.8722, 0.8682], ["C", "2i", 0.3771, 0.8807, 0.7092], ["C", "2i", 0.3903, 0.7051, 0.1547], ["C", "2i", 0.4084, 0.7212, 0.9876], ["C", "2i", 0.4349, 0.5585, 0.2659], ["C", "2i", 0.4425, 0.7422, 0.6625], ["C", "2i", 0.4753, 0.5777, 0.9406], ["C", "2i", 0.4936, 0.5886, 0.7766], ["H", "2i", 0.0004, 0.5756, 0.7206], ["H", "2i", 0.0387, 0.0681, 0.1707], ["H", "2i", 0.101, 0.1424, 0.306], ["H", "2i", 0.2397, 0.1374, 0.1658], ["H", "2i", 0.3172, 0.9675, 0.8969], ["H", "2i", 0.3436, 0.9815, 0.6319], ["H", "2i", 0.3467, 0.7984, 0.1866], ["H", "2i", 0.4192, 0.5517, 0.3734], ["H", "2i", 0.4527, 0.7508, 0.5543], ["N", "2i", 0.1082, 0.2566, 0.8611], ["N", "2i", 0.1212, 0.2943, 0.5705]]}}, "values": {"formation_energy_eV_per_atom": 0.054, "energy_above_hull_meV_per_atom": 216, "cohesive_energy_eV_per_atom": 5.4, "band_gap_eV": 0.64, "gap_is_direct": true, "least_direct_gap_eV": 0.64, "density_g_per_cm3": 1.39, "volume_Å3_per_atom": 9.61, "magnetic_order": "none", "covalent_groups_of_non_metals_per_formula_unit": {"C10H8N4": 1, "C16H10": 1}, "dimensions_of_bonding": 0, "is_polar": false, "nearest_neighbours_Å": {"C–H": 1.08, "C–N": 1.17, "C–C": 1.35}, "neighbours": {"C1, C6, C7, C8, C10 and C11": "1 H at 1.08 to 1.09 Å and 2 C at 1.35 to 1.44 Å (C–C–C 121 to 122°)", "C2, C9, C12 and C13": "3 C at 1.35 to 1.49 Å", "C3": "1 N at 1.31 Å and 2 C at 1.44 and 1.46 Å", "C4": "2 N at 1.17 and 1.31 Å (172° apart)", "C5": "3 H at 1.09 Å and 1 C at 1.49 Å", "H1, H2, H3, H4, H5, H6, H7, H8 and H9": "1 C at 1.08 to 1.09 Å", "N1": "2 C at 1.31 Å (122° apart)", "N2": "1 C at 1.17 Å"}, "lowest_mixture_of_other_formulas": [{"formula": "C", "share_of_atoms": 0.51}, {"formula": "NH3", "space_group": "P2_13", "share_of_atoms": 0.333, "formation_energy_eV_per_atom": -0.365, "structure_is_from": "the Materials Project"}, {"formula": "CH4", "space_group": "I-43m", "share_of_atoms": 0.156, "formation_energy_eV_per_atom": -0.258, "structure_is_from": "the Materials Project"}], "energy_above_that_mixture_meV_per_atom": 216}, "measured": ["Measured at 299 K: a = 7.301 Å, b = 8.087 Å, c = 8.773 Å, α = 72.53°, β = 87.38° and γ = 89.74° (Sanada et al., The Journal of Physical Chemistry C, 2019; COD 1554133). The relaxed volume is 6.5% smaller. In the measured cell, the relaxed fractional coordinates put every atom but H within 0.18 Å of its measured place, and every H within 0.30 Å. A measured place of H is often rough, above all where it was found with X-rays, which hardly see H and put it too near the atom that it is bonded to.", "Measured: volume 10.28 Å³/atom (299 K, diffraction)."], "notes_on_the_results": {"notes": ["DFT reaches this structure both by itself and after a learned potential has taken the relaxation's first steps. No distortion of lower symmetry was looked for, except any that an order of spins or orbitals brings, so the crystal may be unstable against one.", "With a gap as narrow as this crystal's, r²SCAN+rVV10 can put the wrong valley lowest, as it does in Ge.", "Its volume ends 7% smaller than in the measured structure from which it began. The calculation leaves out thermal and zero-point expansion.", "The strongest bonds, judged by their lengths, form separate C₁₆H₁₀ and C₁₀H₈N₄ groups, and the shortest contact between those is H–H at 2.16 Å. That joins two of one kind of part, and not parts of different kinds. Between atoms other than H it is C–C at 3.27 Å.", "No moments survive from a start with parallel spins.", "The band gap is direct, at the zone-boundary point k = (0, 0, 0.5). The valence bands are as high at Γ, to within 0.01 eV. Here k is in the reciprocal axes of the conventional cell.", "In our tests on crystals of molecules, so narrow a gap in r²SCAN+rVV10 was typically 25 to 40% narrower than HSE06's, which may itself be too narrow."]}, "run_times": {"relaxation_and_ground_state": ["The learned potential PET-MAD, first guess at the structure, which DFT may not use (48 atoms): 31 s on 4 vCPUs (AMD EPYC).", "r²SCAN+rVV10 single point, 2 runs (48 atoms, spin-polarised): 12 s (24 k-points) and 14 s (3×3×3 k-mesh) on 16 vCPUs (AMD EPYC).", "r²SCAN+rVV10 relaxation, 5 runs (48 atoms): from 13 s (48 k-points, 2 steps) to 41 s (36 k-points, 15 steps) on 16 vCPUs (AMD EPYC), summing to 1.8 min.", "r²SCAN+rVV10 single point with band energies, 2 runs (48 atoms, 48 k-points): 14 s (bands at 30 k-points) and 34 s (bands at 189 k-points) on 16 vCPUs (AMD EPYC).", "Together these used 51 vCPU-minutes."]}}